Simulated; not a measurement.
{"formula": "La8Al", "space_group": "I4/mmm", "property": "plasma frequency and Fermi velocity", "method": {"name": "r²SCAN", "program": "The DFT code and BoltzTraP2 26.3.1", "known_error": "In our tests on 28 metals, its plasma frequencies missed the measured ones by 13% in the median and were mostly too high, most of all in the magnets Fe and FeSn, at 1.7 and 2.6 times the measured."}, "notes": ["BoltzTraP2 interpolated the bands from 1170 irreducible k-points. The sums over the Fermi surface are at 300 K, without spin–orbit coupling. The plasma frequency is Drude's, unscreened. All electrons are taken to have one mean free path λ, which isn't calculated. Correlations that make electrons heavier are left out."], "values": {"plasma_frequency_eV": 3.35, "rms_fermi_velocity_1e5_m_per_s": 3.47, "resistivity_times_mean_free_path_1e-16_ohm_m2": 15.9, "lowest_plasma_frequency_eV": 3.07, "highest_plasma_frequency_eV": 3.85, "resistivity_times_mean_free_path_along_best_axis_1e-16_ohm_m2": 12.0, "resistivity_times_mean_free_path_along_worst_axis_1e-16_ohm_m2": 18.9}, "structure": {"cell": {"a": 11.047, "c": 5.029}, "sites": [["La", "8h", 0.3351, 0.3351, 0], ["La", "8i", 0.3088, 0, 0], ["Al", "2a", 0, 0, 0]], "relaxed_in": "r²SCAN", "starting_structure": "a calculated one from the Alexandria database"}, "ground_state": {"method": "r²SCAN", "program": "dft", "energy_above_hull_meV_per_atom": 66, "magnetic_order": "none"}, "notes_on_the_results": {"notes": ["The plasma frequency is 3.07 eV in the ab plane and 3.85 along c, with a root mean square of 3.35. On their own k-mesh, these sums have 1.22 states per eV and atom at the Fermi level.", "The resistivity times λ is 18.9 × 10⁻¹⁶ Ω m² in the ab plane and 12.0 along c, with a harmonic mean of 15.9."]}, "run_times": {"this_property": ["r²SCAN single point with band energies (9 atoms, 160 k-points, bands at 42 k-points): 24 s on 4 vCPUs (AMD EPYC).", "r²SCAN single point with band energies, 8 runs (9 atoms, 160 k-points): from 12 s (bands at 78 k-points) to 49 s (bands at 1,170 k-points) on 16 vCPUs (AMD EPYC), summing to 3.0 min.", "BoltzTraP2, band interpolation and Boltzmann transport, 5 runs (9 atoms, 11 bands): from 3 s (42 irreducible k-points) to 14 s (1,170 irreducible k-points) on 4 vCPUs (AMD EPYC), summing to 28 s.", "Together these used 52 vCPU-minutes."]}}